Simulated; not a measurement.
{"formula": "Zr2MnRh", "space_group": "P4/mmm", "property": "electric field gradients and quadrupole couplings", "method": {"name": "r²SCAN", "program": "dft", "known_error": "In our tests on 74 crystals, none a known magnet or with a U, 83 quadrupole couplings lay typically 10% from the measured ones, but small ones can be far off, and in four salts with nearly degenerate d orbitals Fe's Mössbauer splittings were mostly 1.6 to 3 times too large."}, "notes": ["The gradients are for atoms at rest. Vzz is the tensor's principal value of largest size. A coupling is the size of eQVzz/h, for the isotope's tabulated quadrupole moment Q (Stone, IAEA, INDC(NDS)-0833, 2021).", "The gradients are those of the magnetic state, whose order, uneven filling of the orbitals or slight distortion can give a site a gradient or an asymmetry that the structure's symmetry forbids. Where it makes a site's atoms differ, the largest is given. An NQR line leaves out the hyperfine field of that order, which would split it.", "The remaining notes are on the crystal's structure and ground state.", "r²SCAN can give a metal moments that are too large, or that the real one lacks, and can choose the wrong order."], "caution": "Some of these results are doubtful; see the notes after them.", "values": {"sites": {"Zr": {"Vzz_1e21_V_per_m2": -2.53, "asymmetry": 0.03, "isotope": "91Zr", "quadrupole_coupling_size_MHz": 10.8, "highest_NQR_line_MHz": 3.23}, "Mn": {"Vzz_1e21_V_per_m2": -0.21, "asymmetry": 0.0, "Vzz_axis": "along c", "isotope": "55Mn", "quadrupole_coupling_size_MHz": 1.69, "highest_NQR_line_MHz": 0.506}, "Rh": {"Vzz_1e21_V_per_m2": 3.48, "asymmetry": 0.0}}}, "structure": {"cell": {"a": 4.703, "c": 3.225}, "sites": [["Zr", "2e", 0, 0.5, 0.5], ["Mn", "1a", 0, 0, 0], ["Rh", "1c", 0.5, 0.5, 0]], "relaxed_in": "r²SCAN", "starting_structure": "a calculated one from the Alexandria database"}, "ground_state": {"method": "r²SCAN", "program": "dft", "energy_above_hull_meV_per_atom": 108, "magnetic_order": "ferromagnetic", "kind_of_order_is_decided_in_this_method": false}, "notes_on_the_results": {"notes": ["By Löwdin's projections, Mn's d orbitals hold 5.75 electrons, and dxy + dx²−y² − (dxz + dyz)/2 − dz² is +0.13, with z along the axis of Vzz. These counts move charge from anions to cations, so they compare only between sites with like neighbours, and to about 0.03 electron. A positive imbalance makes Vzz more positive, but uneven p orbitals, which aren't counted, often outweigh it.", "At Zr and Rh, a coarser mesh of k-points may change the gradient by up to a quarter, or by 0.04 × 10²¹ V/m² where it is small.", "The remaining notes are on the crystal's structure and ground state.", "The magnetic order is undecided, since the lowest states are too close to rank with confidence."]}, "run_times": {"this_property": ["r²SCAN single point with electric field gradients, 2 runs (4 atoms, spin-polarised): 62 s (5,408 k-points) and 1.9 min (13,872 k-points) on 16 vCPUs (Intel Xeon).", "r²SCAN single point (4 atoms, 2,744 k-points, spin-polarised): 1.9 min on 4 vCPUs (Intel Xeon).", "Together these used 54 vCPU-minutes."]}}